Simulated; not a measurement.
{"formula": "HfZr3BN3", "space_group": "Pm-3m", "property": "band gap", "method": {"name": "HSE06, without phonons or spin–orbit coupling", "program": "dft", "known_error": "In our tests HSE06 closed several narrow gaps, of up to 0.3 eV, and an optical one of 0.75 eV. A zero can also be false where the real crystal has a lower symmetry."}, "notes": ["The calculation keeps the crystal's symmetry, so it could miss a gap that needs orbitals or charges to order, or atoms to pair."], "values": {"band_gap_eV": 0.0}, "structure": {"cell": {"a": 4.641}, "sites": [["Hf", "1a", 0, 0, 0], ["Zr", "3c", 0, 0.5, 0.5], ["B", "1b", 0.5, 0.5, 0.5], ["N", "3d", 0.5, 0, 0]], "relaxed_in": "r²SCAN", "starting_structure": "a calculated one, made by putting other elements into a structure from the Materials Project or the Crystallography Open Database and relaxing it with the learned potential PET-OMat"}, "ground_state": {"method": "r²SCAN", "program": "dft", "energy_above_hull_meV_per_atom": 46, "band_gap_eV": 0.0, "band_gap_with_spin_orbit_eV": 0.0, "magnetic_order": "none"}, "run_times": {"this_property": ["HSE06 single point with band energies (8 atoms, 128 k-points, bands at 2 k-points): 13 s on 16 vCPUs (AMD EPYC)."]}}